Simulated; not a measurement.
{"formula": "ZrTaC", "space_group": "C2/m", "property": "electric field gradients and quadrupole couplings", "method": {"name": "r²SCAN", "program": "dft", "known_error": "In our tests on 74 crystals, 83 quadrupole couplings of various elements lay typically 10% from the measured ones, and within 25% four times in five, though small ones can be far off."}, "notes": ["The gradients are for atoms at rest. Vzz is the tensor's principal value of largest size. A coupling is the size of eQVzz/h, for the isotope's tabulated quadrupole moment Q (Stone, IAEA, INDC(NDS)-0833, 2021).", "Spin–orbit coupling is left out, which can move the gradients at and beside Ta. In our tests it moved some heavy elements' by next to nothing, and Bi's in Bi₂Se₃ by over half."], "caution": "Some of these results are doubtful; see the notes after them.", "values": {"sites": {"Zr": {"Vzz_1e21_V_per_m2": 3.31, "asymmetry": 0.39, "isotope": "91Zr", "quadrupole_coupling_size_MHz": 14.1, "highest_NQR_line_MHz": 4.12}, "Ta": {"Vzz_1e21_V_per_m2": 7.66, "asymmetry": 0.58, "Vzz_axis": "along b", "isotope": "181Ta", "quadrupole_coupling_size_MHz": 587, "highest_NQR_line_MHz": 121}, "C": {"Vzz_1e21_V_per_m2": 0.09, "asymmetry": 0.97}}}, "structure": {"cell": {"a": 11.836, "b": 3.202, "c": 5.602, "beta": 119.68}, "sites": [["Zr", "4i", 0.121, 0, 0.288], ["Ta", "4i", 0.3681, 0, 0.2097], ["C", "4i", 0.2473, 0, 0.7614]], "relaxed_in": "r²SCAN", "starting_structure": "a calculated one from the Alexandria database"}, "ground_state": {"method": "r²SCAN", "program": "dft", "energy_above_hull_meV_per_atom": 69, "magnetic_order": "none"}, "notes_on_the_results": {"notes": ["By Löwdin's projections, Ta's d orbitals hold 3.82 electrons, and dxy + dx²−y² − (dxz + dyz)/2 − dz² is +0.04, with z along the axis of Vzz. These counts move charge from anions to cations, so they compare only between sites with like neighbours, and to about 0.03 electron. A positive imbalance makes Vzz more positive, but uneven p orbitals, which aren't counted, often outweigh it.", "At Zr and C, a coarser mesh of k-points may change the gradient by up to a quarter, or by 0.04 × 10²¹ V/m² where it is small.", "Where the asymmetry is near 1, Vzz's sign and axis say little.", "The remaining notes are on the crystal's structure and ground state.", "Spin–orbit coupling takes the ground state's density of states at the Fermi level from 0.58 to 0.46 per eV per atom."]}, "run_times": {"this_property": ["r²SCAN single point with electric field gradients, 2 runs (6 atoms): 11 s (2,304 k-points) and 18 s (4,320 k-points) on 16 vCPUs (AMD EPYC).", "r²SCAN single point (6 atoms, 1,024 k-points): 20 s on 4 vCPUs (AMD EPYC).", "Together these used 9.1 vCPU-minutes."]}}